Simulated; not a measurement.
{"formula": "TiNi12Ge3", "space_group": "P4/mmm", "property": "orbital make-up of the electronic states", "method": {"name": "r²SCAN, with Löwdin's projections of the states", "program": "our DFT code", "known_error": "In our tests on 61 crystals, our DFT code and VASP agreed within 0.05 eV on a centre and 1 point on a share nine times in ten, but another choice of orbitals often changes a share by 10 to 60% of itself, and typically moves a centre by 0.1 eV, or by 0.3 for an early metal's d and 0.7 for a metal's p."}, "notes": ["Our DFT code projects the states on free atoms' orbitals, made orthogonal by Löwdin's method, and our own script averages over energy, so counts and shares are approximate.", "A shell's centre is the mean energy of the middle 80% of its filled states, over all its element's atoms, and its marks are the means around their 10% and 90% points. Its count includes its share of the bonds, so a formally empty shell has one too.", "Energies are from the Fermi level, and states are counted down to −12 eV, or −17 for Ti 3d, Ge 4s and Ge 4p. A shell may have gaps between its marks, so its centre is a mean and needn't be a level. Weight in a distant band can pull a mark far out, and the centre too.", "Densities of states are of both spins, and are converged to about 5%, except beside narrow peaks and in dips. Those at the Fermi level are averaged over about 0.1 eV, so beside a steep edge they take in its tail.", "The rest of the states lies in shells that aren't named, such as most elements' outer s, or in no orbital, as between the atoms. Most metals' empty p shells aren't projected on, so their neighbours' counts and shares take in part of that weight."], "structure": {"cell": {"a": 3.547, "c": 14.132}, "sites": [["Ti", "1a", 0, 0, 0], ["Ni", "1c", 0.5, 0.5, 0], ["Ni", "1d", 0.5, 0.5, 0.5], ["Ni", "2h", 0.5, 0.5, 0.2517], ["Ni", "4i", 0, 0.5, 0.1266], ["Ni", "4i", 0, 0.5, 0.3754], ["Ge", "1b", 0, 0, 0.5], ["Ge", "2g", 0, 0, 0.2512]], "relaxed_in": "r²SCAN", "starting_structure": "a calculated one from the Alexandria database"}, "values": {"filled_shells": {"Ti 3d": {"electrons_per_atom": 2.9, "centre_eV": -2.78, "lower_mark_eV": -4.6, "upper_mark_eV": -1.0}, "Ni 3d": {"electrons_per_atom": 8.9, "centre_eV": -2.01, "lower_mark_eV": -3.9, "upper_mark_eV": -0.6}, "Ge 4s": {"electrons_per_atom": 1.5, "centre_eV": -9.83, "lower_mark_eV": -11.7, "upper_mark_eV": -3.4}, "Ge 4p": {"electrons_per_atom": 3.1, "centre_eV": -4.96, "lower_mark_eV": -7.3, "upper_mark_eV": -2.3}}, "states_at_the_fermi_level_per_eV_per_atom": 0.48, "mean_states_per_eV_per_atom_in_ranges_from_the_fermi_level": {"−1.5 to 0 eV": 1.92, "−0.3 to 0 eV": 1.11, "0 to 0.3 eV": 0.22, "0 to 1.5 eV": 0.52}, "shares_at_the_fermi_level_percent": {"Ni 3d": 90, "Ge 4p": 4, "Ti 3d": 2, "Ge 4s": 1, "the rest": 4}, "states_at_the_fermi_level_per_eV_per_atom_of_its_element": {"Ti 3d": 0.13, "Ni 3d": 0.58, "Ge 4s": 0.019, "Ge 4p": 0.096}}, "ground_state": {"method": "r²SCAN", "program": "our DFT code", "energy_above_hull_meV_per_atom": 2, "magnetic_order": "none"}, "notes_on_the_results": {"notes": ["Within 1.5 eV of the Fermi level the density of states, per eV and atom and averaged over about 0.1 eV, is highest (3.40) at −1.20 eV. It stays above half of that from −1.68 to −0.68 eV, which reaches beyond those 1.5 eV. Within 1.5 eV of the Fermi level it is lowest (0.19) at +0.20 eV."]}, "run_times": {"this_property": ["Our DFT code, r²SCAN single point with density of states (16 atoms, 300 k-points, 1,805-point k-mesh for the density of states): 30 s on 16 vCPUs (AMD EPYC)."]}}